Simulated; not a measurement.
{"formula": "Ge2VO6", "space_group": "C2/c", "property": "band gap", "method": {"name": "HSE06, without phonons or spin–orbit coupling", "program": "dft", "known_error": "In our tests on seven magnetic oxides of Ti or V, HSE06's gap was 0.9 to 2.2 eV wider than the measured one."}, "notes": ["The least direct gap is taken within one spin.", "HSE06's band edges were sought on its k-mesh, at points where the ground state's bands lie at or near their edges, and where its own levels pointed to a narrower gap. So a place that symmetry doesn't fix is usually taken from those bands, and is only rough.", "Excitations within a partly filled d shell can absorb light far below this gap.", "Coordinates of k are in the reciprocal axes of the conventional cell.", "The remaining notes are on the crystal's structure and ground state.", "r²SCAN+U can choose the wrong magnetic order, or give one to a crystal that really has none.", "A U can give moments to a compound with one d electron that really has none, as it does the metal SrVO₃, and VO₂, whose ions really pair."], "caution": "The crystal's structure or ground state is in some doubt; see the notes after the results.", "structure": {"cell": {"a": 9.955, "b": 8.81, "c": 5.516, "beta": 110.53}, "sites": [["Ge", "8f", 0.2036, 0.088, 0.2658], ["V", "4e", 0, 0.3989, 0.25], ["O", "8f", 0.1067, 0.4307, 0.6153], ["O", "8f", 0.1327, 0.0221, 0.9511], ["O", "8f", 0.1455, 0.2762, 0.2422]], "relaxed_in": "r²SCAN+U (U = 1 eV on V)", "starting_structure": "a calculated one from the Alexandria database"}, "values": {"band_gap_eV": 2.82, "gap_type": "indirect", "valence_top_at": "Γ", "conduction_bottom_at": "near k = (0, 0.78, 0)", "least_direct_gap_eV": 2.89, "least_direct_gap_at": "near k = (0, 0.78, 0)", "sizes_of_the_largest_moments_within_atomic_spheres_μB": {"V": 0.78}}, "ground_state": {"method": "r²SCAN+U", "program": "dft", "energy_above_hull_meV_per_atom": 97, "band_gap_eV": 1.14, "magnetic_order": "ferromagnetic"}, "notes_on_the_results": {"notes": ["Both edges belong to the majority spin.", "The remaining notes are on the crystal's structure and ground state.", "The crystal lies 97 meV per atom above another structure of this formula, one from our own calculations in space group P4_2/mnm."]}, "run_times": {"this_property": ["HSE06 single point with band energies (18 atoms, 36 k-points, bands at 5 k-points, spin-polarised): 62 s on 16 vCPUs (AMD EPYC)."]}}